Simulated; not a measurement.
{"formula": "CaEuPd4Tl2", "space_group": "P-6m2", "property": "Bader charges", "method": {"name": "r²SCAN, with Bader's analysis of the density", "program": "our DFT code", "known_error": "In our tests on over 100 crystals, our DFT code's and VASP's mean charges of an element differed by 0.01 e in the median, and by about 0.3 e at most, in perchlorates, where our DFT code's match a calculation with all the electrons."}, "notes": ["A Bader charge is not an oxidation state: in a salt it's usually smaller, and in an alloy it also counts how the atoms share the space.", "Our own script averages the atoms' charges, and gives any maximum of the density on a bond between two like atoms of a non-metal or metalloid to those atoms.", "Electrons between the atoms, as in an electride, count as an atom's unless the density has a maximum there.", "The values leave out spin–orbit coupling.", "The remaining notes are on the crystal's structure and ground state.", "r²SCAN puts Eu's filled 4f levels too high, which narrows the gap of a compound of divalent Eu or closes it, and its volume can be 5% too small. It also binds trivalent Eu too weakly, by about 0.6 eV for each Eu atom beyond its usual error, in our test against measurement.", "r²SCAN can choose the wrong magnetic order in a metal."], "caution": "The crystal's structure or ground state is in some doubt; see the notes after the results.", "structure": {"cell": {"a": 4.682, "c": 9.033}, "sites": [["Ca", "1a", 0, 0, 0], ["Eu", "1d", "1/3", "2/3", 0.5], ["Pd", "2g", 0, 0, 0.33], ["Pd", "2h", "1/3", "2/3", 0.1626], ["Tl", "2i", "2/3", "1/3", 0.2448]], "relaxed_in": "r²SCAN", "starting_structure": "a calculated one from the Open Quantum Materials Database"}, "values": {"mean_charges_e": {"Ca": 1.4, "Eu": 1.35, "Pd": -0.69, "Tl": 0.01}, "mean_basin_volumes_Å3": {"Ca": 13.5, "Eu": 19.4, "Pd": 22.3, "Tl": 24.6}}, "ground_state": {"method": "r²SCAN", "program": "our DFT code", "energy_above_hull_meV_per_atom": 12, "magnetic_order": "ferromagnetic", "kind_of_order_is_decided_in_this_method": false}, "notes_on_the_results": {"notes": ["The remaining notes are on the crystal's structure and ground state.", "The magnetic order is undecided, since the lowest states are too close to rank with confidence.", "Spin–orbit coupling takes the ground state's density of states at the Fermi level from 0.54 to 0.68 per eV per atom."]}, "run_times": {"this_property": ["Our DFT code, r²SCAN single point with Bader charges (8 atoms, 726 k-points, spin-polarised): 1.9 min on 4 vCPUs (AMD EPYC)."]}}